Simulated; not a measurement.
{"formula": "EuPtSbO6", "space_group": "P-31c", "property": "a calculation that gave no result", "of": {"calculation": "an absorption spectrum", "settings": {"gap": "HSE06", "wavelength": 589, "thickness": 500}}, "method": {"name": "an absorption spectrum, for the crystal as relaxed in r²SCAN", "program": "dft"}, "notes": ["The remaining notes are on the crystal's structure and ground state.", "r²SCAN puts Eu's filled 4f levels too high, which narrows the gap of a compound of divalent Eu or closes it, and its volume can be 5% too small. It also binds trivalent Eu too weakly, by about 0.6 eV for each Eu atom beyond its usual error, in our test against measurement.", "Beside the open 4f shell of trivalent Ce, Eu or Yb, the gap in r²SCAN usually opens at the 4f levels, and was 4 to 8 times too narrow in our tests on five oxides.", "r²SCAN can choose the wrong magnetic order, or give one to a crystal that really has none."], "caution": "The crystal's structure or ground state is in some doubt; see the notes after the results.", "structure": {"cell": {"a": 5.249, "c": 10.01}, "sites": [["Eu", "2b", 0, 0, 0], ["Pt", "2c", "1/3", "2/3", 0.25], ["Sb", "2d", "2/3", "1/3", 0.25], ["O", "12i", 0.0017, 0.3617, 0.6414]], "relaxed_in": "r²SCAN", "starting_structure": "a guess, made by putting other elements into another crystal's structure, and relaxing or resizing it with learned potentials"}, "ground_state": {"method": "r²SCAN", "program": "dft", "energy_above_hull_meV_per_atom": 0, "magnetic_order": "ferromagnetic"}, "notes_on_the_results": {"notes": ["The electrons settled in another state when the spectrum was calculated.", "The remaining notes are on the crystal's structure and ground state.", "Its Eu has a moment of about 6 μB, which marks it as trivalent, or nearly so. The real trivalent ion has no moment in its ground state, since its orbital moment, which is left out here, cancels its spin. r²SCAN also puts its one empty majority-spin 4f level at or just above the Fermi level, which closes any real gap or makes it far too narrow.", "A distortion to a lower symmetry strains the crystal by up to 0.5% and shifts atoms by up to 0.01 Å, which is averaged out in the structure that is given."]}, "run_times": {"this_calculation": ["r²SCAN single point with independent-particle optics (18 atoms, 160 k-points, 40-point k-mesh for the optics, 179 bands, k·p interpolation between the k-points, spin-polarised): 49 s on 16 vCPUs (Intel Xeon).", "r²SCAN single point with independent-particle optics (18 atoms, 160 k-points, 1 k-point for the optics, 55 empty bands, spin-polarised): 3.4 min on 16 vCPUs (AMD EPYC).", "Together these used 68 vCPU-minutes."]}}